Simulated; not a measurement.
{"formula": "Mn3Fe", "space_group": "Immm", "property": "magnetic ground state among collinear orders", "method": {"name": "r²SCAN", "program": "dft", "known_error": "On metals of V to Ni other than oxides and halides in our tests, it told rightly whether a magnet has a net moment or is an antiferromagnet in 82 of 96, made strong magnets' net moments 14% too large on average, and gave moments to 13 of 22 that have no magnetic order. Its competing phases and elements may have used any of our builds. Put on one zero, their energies agreed within 0.13 meV per atom in nine of ten, but about one magnetic run in fifty ended in another state."}, "notes": ["The moments are spins alone, and a site's is that within a sphere whose radius is about 0.4 of its atom's shortest bond.", "A label such as Mn1 counts that element's sites, in the structure's order.", "r²SCAN puts the magnetic metals Cr, Fe and Co too low in energy beside many of their compounds, so one that has been made can seem unstable, most of all where that element is among its competing phases.", "Plain r²SCAN's moments in the antiferromagnetic metals that we tested were about right where the measured ones are large, but 1 to 2 μB too high where those are about 2 μB or less. Plain r²SCAN also gives moments, small or large, to many metals that have no magnetic order.", "r²SCAN's large moments on Mn made several metals' volumes over 5% too large in our tests."], "caution": "Some of these results are doubtful; see the notes after them.", "values": {"magnetic_order": "antiferromagnetic", "kind_of_order_is_decided_in_this_method": true, "net_moment_μB_per_formula_unit": 0.0, "site_moments_μB": {"Mn1": [3.14, -3.14], "Mn2": [3.3, -3.3], "Fe": [1.9, -1.9]}, "list_of_orders": [{"order": "the ground state's order (spins opposed in none of the Fe–Mn2 pairs at 2.54 Å, none of the Fe–Mn1 pairs at 2.55 Å and all of the Mn2–Mn2 pairs at 2.55 Å)", "energy_meV_per_magnetic_atom": -292}, {"order": "spins opposed in none of the Fe–Mn2 pairs at 2.54 Å, all of the Fe–Mn1 pairs at 2.55 Å and none of the Mn2–Mn2 pairs at 2.55 Å (2.5 μB on Fe)", "energy_meV_per_magnetic_atom": -190}, {"order": "spins opposed in none of the Fe–Mn2 pairs at 2.54 Å, all of the Fe–Mn1 pairs at 2.55 Å and all of the Mn2–Mn2 pairs at 2.55 Å", "energy_meV_per_magnetic_atom": -186}, {"order": "spins opposed in all of the Fe–Mn2 pairs at 2.54 Å, none of the Fe–Mn1 pairs at 2.55 Å and all of the Mn2–Mn2 pairs at 2.55 Å (2.3 μB on Fe)", "energy_meV_per_magnetic_atom": -169}, {"order": "parallel spins (2.8 μB on Fe)", "energy_meV_per_magnetic_atom": 0}, {"order": "Fe opposed to Mn (spins opposed in all of the Fe–Mn2 pairs at 2.54 Å, all of the Fe–Mn1 pairs at 2.55 Å and none of the Mn2–Mn2 pairs at 2.55 Å) (2.7 μB on Fe)", "energy_meV_per_magnetic_atom": 17.4}]}, "structure": {"cell": {"a": 3.236, "b": 3.94, "c": 7.895}, "sites": [["Mn", "2a", 0, 0, 0], ["Mn", "4j", 0.5, 0, 0.2517], ["Fe", "2c", 0.5, 0.5, 0]], "relaxed_in": "r²SCAN", "starting_structure": "a calculated one from the Alexandria database"}, "ground_state": {"method": "r²SCAN", "program": "dft", "energy_above_hull_meV_per_atom": 47}, "notes_on_the_results": {"notes": ["By their coarse meshes of k-points, the list's energies can be several meV off.", "The crystal's relaxation moved far from the starting structure.", "The crystal's relaxation began in space group Imm2 with 4 atoms in the primitive cell, and ended within 0.03 Å of the higher symmetry of space group Immm.", "Spins are opposed in all of the Mn2–Mn2 pairs at 2.55 Å and in all of the Mn1–Mn2 pairs at 2.56 Å.", "This is the lowest state found from 27 collinear starts. The list's distances and energies, per Mn or Fe atom, are from rougher runs with fewer k-points, on one structure close to the final one. With the two compared states relaxed and with the full k-points, this state lies 27 meV per Mn or Fe atom below the state that parallel spins led to. Some spins of a parallel start turned over by themselves, so there is no relaxed parallel state to compare with. The list leaves out further states, from −162 up."]}}